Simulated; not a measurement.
{"formula": "RbV(SO4)2", "space_group": "R-3", "property": "magnetic ordering temperature, exchange couplings and magnons", "method": {"name": "r²SCAN+U (U = 1 eV on V) fit to collinear orders' energies, with a classical Monte Carlo", "program": "The DFT code and UppASD 6.0.2", "known_error": "On oxides and fluorides with a U it was mostly too low, and came within a quarter of the measured ordering temperature for 7 of 9 in our first test but only 1 of 11 in a second, where it gave 0.1 to 2 times the measured one, and it was far too high for a ferromagnetic iodide."}, "notes": ["These values belong to the calculated collinear order, which may well not be the real one, and another order would have others.", "The couplings are from the energies of collinear orders, with the relaxed crystal held. 6 runs were made, in cells of up to 24 atoms. The k-meshes have 30 to 49 points.", "The Curie–Weiss temperature is much rougher than an ordering temperature, and can have the wrong sign where couplings compete.", "A coupling's neighbours are the number of such pairs that an atom of its first site has, on average.", "With the same couplings, quantum spins S would have mean-field and Curie–Weiss temperatures (S + 1)/S times as large as these classical ones.", "With a U the couplings and magnons may still be too strong. Classical spins order too low, which can hide that in the temperature.", "The remaining notes are on the crystal's structure and ground state.", "In our tests on oxides, the gap in r²SCAN with a U missed measured ones by 0.5 eV on average, and was about as often too wide as too narrow.", "r²SCAN+U can choose the wrong magnetic order, or give one to a crystal that really has none."], "caution": "Some of these results are doubtful; see the notes after them.", "values": {"curie_temperature_K": 2.0, "mean_field_temperature_K": 4.2, "curie_weiss_temperature_K": 4.2, "model_keeps_the_order": true, "magnon_bandwidth_meV": 1.6, "mean_spins_with_what_they_induce_μB": {"V": 2.0}, "chief_couplings": [{"pair": "V–V", "distance_Å": 4.84, "neighbours": 6, "J_meV": 0.18}]}, "structure": {"cell": {"a": 4.84, "c": 24.854}, "sites": [["Rb", "3a", 0, 0, 0], ["V", "3b", 0, 0, 0.5], ["S", "6c", 0, 0, 0.2344], ["O", "6c", 0, 0, 0.2928], ["O", "18f", 0.029, 0.3946, 0.8808]], "relaxed_in": "r²SCAN+U (U = 1 eV on V)", "starting_structure": "a calculated one from the Alexandria database"}, "ground_state": {"method": "r²SCAN+U", "program": "dft", "energy_above_hull_meV_per_atom": 0, "magnetic_order": "ferromagnetic", "kind_of_order_is_decided_in_this_method": false}, "notes_on_the_results": {"notes": ["They are fitted to E = −Σ J e·e over pairs of unit vectors, so a positive J favours parallel spins. There are 2 couplings, out to 8.7 Å, which take in those of longer bonds. Of the couplings, 1 is too small to tell from none, and taken as none. The fit has no separate term for one bond within that reach, at 8.38 Å, so its coupling is either missing or taken in by others. The fit misses the energies by 0.00 meV per spin, where those energies span 0.72 meV per spin.", "All of one atom's couplings add up to: V +1.09 meV.", "In the model this order is stable against every small turn, so no spiral, canting or other order lies lower.", "In one direction its order has next to no stiffness, since its layers or chains are hardly coupled or since couplings cancel, and a lone layer or chain of such spins never quite orders. So the Monte Carlo's figure is only an estimate: the temperature at which the order spreads across the finite sample that was simulated, or across one of its layers. Whether and where the real crystal orders would depend on its anisotropy and on quantum fluctuations, which are left out.", "The magnons are from linear spin-wave theory without anisotropy, and some spins twist almost freely, at least in one direction, so no stiffness is given for the long waves.", "The remaining notes are on the crystal's structure and ground state.", "The magnetic order is undecided, since the lowest states are too close to rank with confidence."]}, "run_times": {"this_property": ["r²SCAN+U single point, 6 runs (24 atoms, spin-polarised): from 4 s (49 k-points) to 7 s (36 k-points) on 16 vCPUs (AMD EPYC), summing to 31 s.", "UppASD, classical Heisenberg Monte Carlo temperature scan with the model's ground state and spin waves (1 spin and 3 couplings per cell, supercells of some thousands of spins): 38 s on 16 vCPUs (AMD EPYC).", "Together these used 18 vCPU-minutes."]}}